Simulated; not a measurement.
{"formula": "Nb6NiRh", "space_group": "Pm-3", "property": "relaxed structure and formation energy", "method": {"name": "r²SCAN", "program": "dft", "known_error": "On alloys and other crystals with few anions or none in our tests, it missed measured formation enthalpies by 0.05 eV per atom and volumes by 1.5% on average. Its competing phases and elements may have used any of our builds. Put on one zero, their energies agreed within 0.13 meV per atom in nine of ten, but about one magnetic run in fifty ended in another state."}, "notes": ["A learned potential took the relaxation's first steps, and DFT finished it. No distortion of lower symmetry was looked for, except any that an order of spins or orbitals brings, so the crystal may be unstable against one.", "The hull is built from a list of measured and predicted phases of these elements, in the same method. Most of those were relaxed by a learned potential and then loosely by DFT, which in a few left the potential's cell as it was.", "In our tests the cohesive energies of 22 transition metals missed by 0.4 eV per atom on average, and a compound carries its elements' errors in proportion.", "The states at the Fermi level are averaged over about 0.1 eV.", "The formation energy is relative to bcc Nb, ferromagnetic fcc Ni and fcc Rh.", "Our list of phases has no other structure of this formula, so none was compared."], "values": {"formation_energy_eV_per_atom": -0.192, "energy_above_hull_meV_per_atom": 33, "cohesive_energy_eV_per_atom": 6.28, "band_gap_eV": 0.0, "states_at_fermi_level_per_eV_per_atom": 0.76, "unenhanced_sommerfeld_coefficient_mJ_per_K2_per_mol_of_atoms": 1.79, "density_g_per_cm3": 8.95, "volume_Å3_per_atom": 16.68, "magnetic_order": "none", "dimensions_of_bonding": 3, "is_polar": false, "nearest_neighbours_Å": {"Nb–Nb": 2.55, "Nb–Ni": 2.85, "Nb–Rh": 2.86}, "neighbours": {"Nb": "10 Nb (1 at 2.55, 1 at 2.56 and 8 at 3.13 Å), 2 Ni at 2.85 Å and 2 Rh at 2.86 Å", "Ni": "12 Nb at 2.85 Å [icosahedron]", "Rh": "12 Nb at 2.86 Å [icosahedron]"}, "lowest_mixture_of_other_formulas": [{"formula": "Nb3Rh", "space_group": "Pm-3n", "share_of_atoms": 0.4, "formation_energy_eV_per_atom": -0.315, "structure_is_from": "the Materials Project"}, {"formula": "Nb2Ni", "space_group": "I4/mcm", "share_of_atoms": 0.375, "formation_energy_eV_per_atom": -0.169, "structure_is_by_analogy": true}, {"formula": "Nb8Rh", "space_group": "I4/mmm", "share_of_atoms": 0.225, "formation_energy_eV_per_atom": -0.157, "structure_is_from": "OQMD"}], "energy_above_that_mixture_meV_per_atom": 33}, "structure": {"cell": {"a": 5.11}, "sites": [["Nb", "6f", 0.2493, 0, 0.5], ["Ni", "1a", 0, 0, 0], ["Rh", "1b", 0.5, 0.5, 0.5]], "relaxed_in": "r²SCAN", "before_relaxation": {"source": "a calculated one, made by putting other elements into a structure from the Materials Project or the Crystallography Open Database and relaxing it with the learned potential PET-OMat", "space_group": "Pm-3", "cell": {"a": 5.139}, "sites": [["Nb", "6f", 0.2496, 0, 0.5], ["Ni", "1a", 0, 0, 0], ["Rh", "1b", 0.5, 0.5, 0.5]]}}, "notes_on_the_results": {"notes": ["No lower state came from starting with parallel or opposed spins. The first, coarse run had moments, which died in the relaxation."]}, "run_times": {"relaxation_and_ground_state": ["The learned potential PET-OMat, first guess at the structure, which DFT may not use (8 atoms): 7 s on 4 vCPUs (AMD EPYC).", "r²SCAN single point, 8 runs: from 6 s (8 atoms, 256 k-points, light settings) to 19 s (8 atoms, 250 k-points, spin-polarised, light settings) on 4 vCPUs (AMD EPYC), summing to 91 s.", "r²SCAN single point, 2 runs (16 atoms, 128 k-points, spin-polarised, light settings): 16 to 27 s each on 16 vCPUs.", "r²SCAN relaxation, 2 runs (8 atoms, 250 k-points, spin-polarised, 4 steps): 11 to 12 s each on 16 vCPUs (AMD EPYC).", "r²SCAN single point with band energies (8 atoms, 432 k-points, bands at 100 k-points): 23 s on 4 vCPUs (AMD EPYC).", "Together these used 26 vCPU-minutes."]}}